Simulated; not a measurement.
{"formula": "Nd3GaO6", "space_group": "Cmc2_1", "property": "band gap under pressure", "method": {"name": "r²SCAN, from cells of slightly less and more volume with the shape and atoms relaxed, at 0 K", "program": "our DFT code", "known_error": "In our tests of r²SCAN on nine mostly stiff crystals without moments, the gap's dE/d ln V was on average 1.0 eV from the measured one and its dE/dP 7 meV per GPa, though a soft crystal's error per GPa can be many times that; none of those tests used our PAW files with 4f in the core."}, "notes": ["With 4f held in the core, the band edges are those of the other electrons, and the real crystal may have a 4f level between them.", "The remaining notes are on the crystal's structure and ground state.", "Nd is calculated as trivalent, with its 4f electrons held in the core, so their moment and levels are left out. Its PAW file is pslibrary's, regenerated with an added f projector that was set by agreement with VASP.", "The gap in r²SCAN is usually too narrow, but the 4f levels that are left out, above all Pr's and Tb's, can really lie inside a wide gap, and make the real one narrower still."], "values": {"gap_slope_with_pressure_meV_per_GPa": 23.8, "gap_slope_with_log_volume_eV": -3.24, "least_direct_gap_slope_with_log_volume_eV": -3.79, "hydrostatic_bulk_modulus_GPa": 136}, "structure": {"cell": {"a": 9.224, "b": 11.56, "c": 5.605}, "sites": [["Nd", "4a", 0, 0.1041, 0], ["Nd", "8b", 0.1927, 0.3938, 0.0438], ["Ga", "4a", 0, 0.3081, 0.5778], ["O", "4a", 0, 0.285, 0.2524], ["O", "4a", 0, 0.4577, 0.7074], ["O", "8b", 0.1537, 0.2398, 0.7441], ["O", "8b", 0.1594, 0.0131, 0.2738]], "relaxed_in": "r²SCAN", "starting_structure": "a measured one from the Crystallography Open Database"}, "ground_state": {"method": "r²SCAN", "program": "our DFT code", "energy_above_hull_meV_per_atom": 0, "band_gap_eV": 4.3, "magnetic_order_without_4f_moments": "none"}, "notes_on_the_results": {"notes": ["With 2% less and more volume (steps of 0.02 in ln V), and the shape and atoms relaxed, the pressure changes by +2.86 and −2.60 GPa, which is a bulk modulus of 136 GPa. Each 1% of volume changes a by 0.36%, b by 0.38% and c by 0.25%.", "The r²SCAN gap changes by +64 meV when squeezed and by −65 meV when stretched, so dE/d ln V is −3.24 eV and dE/dP is 23.8 meV per GPa.", "The least direct gap changes by +76 meV when squeezed and by −76 meV when stretched, so its dE/d ln V is −3.79 eV and its dE/dP is 27.8 meV per GPa."]}, "run_times": {"this_property": ["Our DFT code, r²SCAN relaxation in a fixed cell, 6 runs (20 atoms, 120 k-points): from 21 s (2 steps) to 36 s (5 steps) on 16 vCPUs (AMD EPYC), summing to 2.9 min.", "Our DFT code, r²SCAN single point with band energies, 3 runs (20 atoms, 36 k-points): from 14 s (bands at 40 k-points) to 15 s (bands at 52 k-points) on 16 vCPUs (AMD EPYC), summing to 44 s.", "Together these used 58 vCPU-minutes."]}}